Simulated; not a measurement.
{"formula": "Nb3Au", "space_group": "Pm-3n", "property": "sound speeds, the Debye temperature, and rough estimates of the thermal conductivity", "method": {"name": "Christoffel's equation for sound, starting from the crystal as relaxed in MS2", "program": "VASP 6.6.1", "run_in": "MS2", "by_quantity": ["Debye temperature, longitudinal speed of sound, transverse speed of sound: MS2, from the elastic constants"], "in_general": "The elastic constants, from strained cells in the ground state's own method, give the speeds and the Debye temperature. Cahill's model gives the conductivity of a glass, and Slack's formula a rough one for the crystal, with no scattering calculated and the anharmonicity guessed from Poisson's ratio. In our test on 51 measured crystals, with r²SCAN's elastic constants, Slack's was typically off by a factor of 2.6, either way. The ground state's own program gives the stresses. Our own scripts fit the elastic constants to them, and apply the published formulas."}, "values": {"longitudinal_sound_speed_of_a_polycrystal_in_km/s": 5.09, "shear_sound_speed_of_a_polycrystal_in_km/s": 2.49, "Debye_mean_of_the_sound_speeds_in_km/s": 2.73, "highest_sound_speed_in_any_direction_in_km/s": 5.73, "lowest_sound_speed_in_any_direction_in_km/s": 2.0, "acoustic_impedance_of_a_polycrystal_in_MRayl": 57.5, "Debye_temperature_from_the_elastic_constants_in_K": 313, "least_lattice_thermal_conductivity_at_300_K_by_Cahill's_model_in_W/(m_K)": 0.76, "lattice_thermal_conductivity_at_300_K_by_Slack's_formula_in_W/(m_K)": null}, "structure": {"cell": {"a": 5.19}, "sites": [["Nb", "6c", 0.25, 0, 0.5], ["Au", "2a", 0, 0, 0]], "relaxed_in": "MS2", "starting_structure": "a measured one from the Crystallography Open Database"}, "notes_on_the_results": {"notes": ["Sound, from the elastic constants by VASP's MS2: in a polycrystal 5.09 km/s lengthwise and 2.49 in shear, from a bulk modulus of 199 GPa, a shear modulus of 70.1 GPa and a density of 11.30 g/cm³. Its acoustic impedance is 57.5 MRayl.", "The three waves' speeds in km/s are 5.73, 2.00 and 2.00 along a. Over all directions they range from 2.00 to 5.73.", "Debye temperature: 313 K, from a mean speed of 2.73 km/s, which is over the single crystal's directions and weights the slowest waves most.", "Cahill's model gives 0.76 W/(m K) at 300 K for the conductivity that its lattice would have as a glass, which is roughly the least that it could have.", "In MS2 it is a metal, whose electrons carry and scatter heat, so Slack's estimate is left out."]}, "run_times": {"this_calculation": ["The learned potential PET-OMat, finite-difference Hessian to precondition DFT's relaxation, 2 runs (8 atoms): 9 to 10 s each on 4 vCPUs (Intel Xeon).", "VASP, MS2 relaxation in a fixed cell for the elastic constants, 2 runs (8 atoms, 13×13×13 k-mesh, 4 steps): 19 to 22 min each on 32 vCPUs (AMD EPYC).", "Together these used 22 vCPU-hours."]}}